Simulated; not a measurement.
{"formula": "Li2Ag4P6O18·2H2O", "space_group": "P-1", "property": "band gap", "method": {"name": "HSE06, without phonons or spin–orbit coupling, but for the values that name the coupling", "program": "dft", "known_error": "In our tests on crystals other than halides to which it gave 4 to 6 eV, HSE06 missed 14 measured band gaps by 0.4 eV on average, nearly always too narrow, and 28 edges of absorption by as much, either way."}, "notes": ["Coordinates of k are in the reciprocal axes of the conventional cell."], "values": {"band_gap_eV": 4.29, "gap_type": "indirect", "valence_top_at": "zone-boundary point k = (0.5, 0.5, 0)", "conduction_bottom_at": "Γ", "least_direct_gap_eV": 4.34, "least_direct_gap_at": "Γ", "band_gap_with_spin_orbit_eV": 4.25}, "structure": {"cell": {"a": 7.589, "b": 7.609, "c": 8.392, "alpha": 72.93, "beta": 74.2, "gamma": 71.98}, "sites": [["Li", "2i", 0.0926, 0.2932, 0.3337], ["Ag", "2i", 0.3469, 0.5641, 0.402], ["Ag", "2i", 0.4196, 0.302, 0.9847], ["H", "2i", 0.2255, 0.0156, 0.1747], ["H", "2i", 0.3781, -0.0034, 0.2672], ["P", "2i", 0.1001, 0.7135, 0.0936], ["P", "2i", 0.2633, 0.1735, 0.6723], ["P", "2i", 0.2604, 0.7586, 0.7317], ["O", "2i", 0.0969, 0.7901, 0.894], ["O", "2i", 0.1122, 0.1716, 0.8473], ["O", "2i", 0.1201, 0.5054, 0.1455], ["O", "2i", 0.1755, 0.2985, 0.5268], ["O", "2i", 0.17, 0.7295, 0.6075], ["O", "2i", 0.2366, 0.7904, 0.1363], ["O", "2i", 0.2746, 0.0931, 0.2183], ["O", "2i", 0.3171, 0.9563, 0.6601], ["O", "2i", 0.4356, 0.207, 0.6997], ["O", "2i", 0.4305, 0.6128, 0.7867]], "relaxed_in": "r²SCAN", "starting_structure": "a measured one from the Crystallography Open Database"}, "ground_state": {"method": "r²SCAN", "program": "dft", "energy_above_hull_meV_per_atom": 15, "band_gap_eV": 2.92, "magnetic_order": "none"}, "notes_on_the_results": {"notes": ["The gap with spin–orbit coupling is HSE06's, less the 0.04 eV that the coupling takes from the gap in r²SCAN on this structure."]}, "run_times": {"this_property": ["HSE06 single point with band energies (36 atoms, 3×3×3 k-mesh, bands at 8 k-points): 40 s on 32 vCPUs (AMD EPYC).", "r²SCAN+SOC single point with band energies (36 atoms, 3×3×3 k-mesh, with a search for the band edges over many further k-points): 25 s on 16 vCPUs (AMD EPYC).", "Together these used 28 vCPU-minutes.", "Of these, the runs added for a study of the band edges with spin–orbit coupling (methods run: r²SCAN+SOC) used 6.7 vCPU-minutes.", "A calculation may also rest on runs that weren't added for it."]}}